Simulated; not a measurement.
{"subject": "Segregation of Cu to the coincidence interface of Rh(111) with Ti(0001)", "series": ["Guests at the coincidence interface of Rh(111) with Ti(0001), in which the guest changes", "Cu at the interfaces of Rh (fcc), in which the other material or the faces that meet changes"], "method": "Plane-wave PAW r²SCAN, at a cutoff of 450 eV, with no spin–orbit coupling, zero-point energy or entropy. The periodic cell has 148 sites and one guest for every 1.00 nm² of the interface, 10.7 Å from its images. Its size is fixed, and its second interface, whose atoms are held, is 13.2 Å away across the Rh. The learned potential PET-MAD proposed forms at the interface from 27 starts. r²SCAN relaxed 9 of those forms, mostly the likeliest to be lowest. The perfect crystal, in a cell of 108 sites, was searched likewise. The starts had the guest both on sites and in holes, and an atom that it replaces goes to the perfect crystal. A guest beside a vacancy wasn't tried, and a large one may lie lower there. Nor was it tried on the sites of the Ti or inside that, where it may lie lower. Relaxations ran to 0.015 eV/Å, looser than the program's default, on 4 k-points with a Gaussian smearing of 0.25 eV. Each energy is a single point on 25 k-points, at a smearing of 0.15 eV, with a search for lower electronic states, extrapolated to no smearing. In those the program solves a few k-points and interpolates to the rest, which isn't its default, and the search's trials take a coarser mesh. The other cells' meshes are about as dense. The other methods are such single points on r²SCAN's lowest structures, scaled to their own volume of Rh: PBEsol (360 eV, lengths × 0.9943) and RPBE (360 eV, lengths × 1.0142). Neighbours are an element's atoms up to 1.25 times as far as its nearest. A Bader charge is left out where the program warned that the basins are ill-defined. A segregation energy is a form's energy less that of the guest's lowest form in the perfect crystal, so a negative one means that the interface binds it. Whether the guest would dissolve or precipitate isn't tested.", "known_errors": "In our tests on 6 cases at interfaces, twice the area moved the lowest segregation energy by 0.04 eV on average (8% of the mean size, and at most 0.11 eV), and the change in the work of separation by 0.07 eV on average (8% of the mean size, and at most 0.18 eV). Harder searches on other potentials found a form over 0.05 eV lower, in the bulk or at the interface, in none of 20 random cases, and on the faces in 4 of 20. None of those tests had a compound wire or SiO2. ", "lab_check": "Too few measurements could be compared to pass or fail our segregation energies at interfaces. Against the only one, a loosely measured enthalpy at Al's interface with Al₂O₃, r²SCAN bound the guest too weakly, by 57% of the measured size.", "clean_interface": {"method": "r²SCAN", "surface_cells_of_wire_and_partner": [16, 13], "angle_between_their_shortest_lattice_vectors_deg": 13.9, "wire_strain_percent": 0, "partner_principal_strains_percent": [1.6, 1.6], "wire_thickness_A": 13.2, "partner_thickness_A": 9.0, "wire_atoms_in_a_full_layer": 16, "wire_atoms_added_at_the_interface": 0, "wires_outer_layers": [{"atoms": 16, "spacing_from_the_partners_first_layer_A": 2.08}], "pairs_across_the_interface": {"Rh-Ti": {"shortest_A": 2.28, "within_3.62_A": {"pairs_per_nm2": 54.0, "mean_A": 2.86}}}, "work_of_separation_J_m2": 5.47, "work_of_parting_one_layer_within_the_wire_J_m2": 3.25, "found_by": "learned potentials' searches over translations and the number of the wire's atoms, with the lowest forms relaxed in r²SCAN. The orientation and termination were chosen, and the interface was kept sharp."}, "doubts": ["Some of these results are doubtful; see the notes after them."], "in_the_perfect_crystal": [{"form": "in place of Rh", "r²SCAN": {"site_without_the_guest": {"neighbours": "12 Rh at a mean 2.69 Å", "Voronoi_volume_A3": 13.7}, "guest_to_neighbours_A": {"Rh": [2.68, 2.68, 2.68, 2.68, 2.68, 2.68, 2.68, 2.68, 2.68, 2.68, 2.68, 2.68]}, "guest_Voronoi_volume_A3": 13.6, "largest_move_of_the_host_A": 0.01, "guest_Bader_charge_e": 0.24, "guest_Hirshfeld_moment_muB": 0.0}, "PBEsol": {"guest_Hirshfeld_moment_muB": 0.0}, "RPBE": {"guest_Hirshfeld_moment_muB": 0.0}}], "at_the_interface": [{"form": "in place of Rh, 3.4 Å from the plane (the tightest site)", "such_places_per_nm2": 1.0, "r²SCAN": {"site_without_the_guest": {"neighbours": "12 Rh at a mean 2.69 Å", "Voronoi_volume_A3": 13.7}, "guest_to_neighbours_A": {"Rh": [2.62, 2.62, 2.63, 2.66, 2.67, 2.67, 2.69, 2.69, 2.69, 2.73, 2.73, 2.73]}, "guest_Voronoi_volume_A3": 13.6, "largest_move_of_the_host_A": 0.06, "guest_Bader_charge_e": 0.22, "guest_Hirshfeld_moment_muB": 0.0, "segregation_energy_eV": -0.23}, "PBEsol": {"guest_Hirshfeld_moment_muB": 0.0}, "RPBE": {"guest_Hirshfeld_moment_muB": 0.0}}, {"form": "in place of Rh, 3.3 Å from the plane", "such_places_per_nm2": 3.0, "r²SCAN": {"site_without_the_guest": {"neighbours": "12 Rh at a mean 2.70 Å", "Voronoi_volume_A3": 13.9}, "guest_to_neighbours_A": {"Rh": [2.61, 2.63, 2.64, 2.68, 2.68, 2.68, 2.7, 2.71, 2.71, 2.74, 2.77, 2.79]}, "guest_Voronoi_volume_A3": 13.8, "largest_move_of_the_host_A": 0.08, "guest_Bader_charge_e": 0.22, "guest_Hirshfeld_moment_muB": 0.0, "segregation_energy_eV": -0.22}}, {"form": "in place of Rh, 3.3 Å from the plane", "such_places_per_nm2": 3.0, "r²SCAN": {"site_without_the_guest": {"neighbours": "12 Rh at a mean 2.70 Å", "Voronoi_volume_A3": 13.9}, "guest_to_neighbours_A": {"Rh": [2.65, 2.67, 2.68, 2.68, 2.68, 2.68, 2.69, 2.69, 2.71, 2.72, 2.73, 2.75]}, "guest_Voronoi_volume_A3": 13.8, "largest_move_of_the_host_A": 0.06, "guest_Bader_charge_e": 0.22, "guest_Hirshfeld_moment_muB": 0.0, "segregation_energy_eV": -0.21}}, {"form": "in place of Rh, 3.3 Å from the plane", "such_places_per_nm2": 3.0, "r²SCAN": {"site_without_the_guest": {"neighbours": "12 Rh at a mean 2.71 Å", "Voronoi_volume_A3": 14.0}, "guest_to_neighbours_A": {"Rh": [2.66, 2.67, 2.67, 2.68, 2.68, 2.69, 2.69, 2.7, 2.7, 2.7, 2.77, 2.79]}, "guest_Voronoi_volume_A3": 13.9, "largest_move_of_the_host_A": 0.03, "guest_Bader_charge_e": 0.22, "guest_Hirshfeld_moment_muB": 0.0, "segregation_energy_eV": -0.21}}, {"form": "in place of Rh, 3.3 Å from the plane", "such_places_per_nm2": 3.0, "r²SCAN": {"site_without_the_guest": {"neighbours": "12 Rh at a mean 2.71 Å", "Voronoi_volume_A3": 14.0}, "guest_to_neighbours_A": {"Rh": [2.66, 2.68, 2.68, 2.68, 2.69, 2.69, 2.7, 2.7, 2.71, 2.73, 2.77, 2.79]}, "guest_Voronoi_volume_A3": 14.0, "largest_move_of_the_host_A": 0.04, "guest_Bader_charge_e": 0.22, "guest_Hirshfeld_moment_muB": 0.0, "segregation_energy_eV": -0.19}}, {"form": "in place of Rh, 3.3 Å from the plane", "such_places_per_nm2": 3.0, "r²SCAN": {"site_without_the_guest": {"neighbours": "12 Rh at a mean 2.71 Å", "Voronoi_volume_A3": 14.0}, "guest_to_neighbours_A": {"Rh": [2.66, 2.68, 2.68, 2.69, 2.69, 2.69, 2.7, 2.71, 2.73, 2.73, 2.73, 2.76]}, "guest_Voronoi_volume_A3": 14.0, "largest_move_of_the_host_A": 0.03, "guest_Bader_charge_e": 0.21, "guest_Hirshfeld_moment_muB": 0.0, "segregation_energy_eV": -0.16}}, {"form": "in place of Rh, 1.0 Å from the plane (the roomiest site)", "such_places_per_nm2": 3.0, "r²SCAN": {"site_without_the_guest": {"neighbours": "3 Ti at a mean 2.71 Å and 9 Rh at a mean 2.72 Å", "Voronoi_volume_A3": 14.1}, "guest_to_neighbours_A": {"Ti": [2.56, 2.82], "Rh": [2.59, 2.6, 2.63, 2.64, 2.67, 2.69, 2.71, 2.72, 2.76]}, "guest_Voronoi_volume_A3": 13.9, "largest_move_of_the_host_A": 0.07, "guest_Hirshfeld_moment_muB": 0.0, "segregation_energy_eV": 0.18}}], "lowest_form": {"segregation_energy_eV": {"r²SCAN": -0.23, "PBEsol": -0.22, "RPBE": -0.21}, "agreement": "The methods agree on the sign. In r²SCAN, PBEsol and RPBE the interface binds the guest. They span 0.02 eV, or 9% of the largest."}, "cohesion": {"method": "The cell is parted between its two materials by 13 Å of vacuum, with a dipole correction, and relaxed. The change in the work of separation is the guest's energy on the faces less that in its lowest form at the interface (Rice and Wang's measure), so a positive one strengthens it and a negative one embrittles it. This is ideal brittle parting, with no plasticity, and it matters only as far as the guest gathers there. r²SCAN relaxed 5 of the potential's forms on the faces. The two materials stay joined at the cell's second interface.", "lab_check": "This sort missed its lab check, of the sign of a guest's effect on adhesion. With the guest in the lowest form that counted on either face, r²SCAN (in some cases r²SCAN+rVV10) had the right sign in 12 of 13 cases where it lowers a measured adhesion, and in 6 of 11 where it raises one (3 of 11 before we found values on oxides' faces unsound, and stopped counting them). With the guest kept on the wire's face those were 9 of 13 and 9 of 11. Most of the measurements are loose, and a bare face can be far more reactive than a real one.", "doubts": ["Some of these results are doubtful; see the notes after them."], "with_the_guest_on_the_face_of_the_wire": {"form": "in place of Rh, in the outermost plane of the face of Rh", "r²SCAN": {"site_without_the_guest": {"neighbours": "9 Rh at a mean 2.68 Å"}, "guest_to_neighbours_A": {"Rh": [2.67, 2.67, 2.68, 2.69, 2.7, 2.7, 2.7, 2.7, 2.7]}, "largest_move_of_the_host_A": 0.02, "guest_Bader_charge_e": 0.17, "guest_Hirshfeld_moment_muB": 0.02, "change_in_work_function_eV": -0.02, "segregation_energy_eV": -0.39}, "PBEsol": {"guest_Hirshfeld_moment_muB": 0.0}, "RPBE": {"guest_Hirshfeld_moment_muB": 0.0}, "change_in_work_of_separation_eV_per_guest": {"r²SCAN": -0.16, "PBEsol": -0.22, "RPBE": -0.2}}, "with_the_guest_on_the_face_of_the_other_material": {"form": "added, 1.8 Å beyond the outermost plane of the face of Ti", "r²SCAN": {"guest_to_neighbours_A": {"Ti": [2.53, 2.54, 2.55]}, "largest_move_of_the_host_A": 0.07, "guest_Hirshfeld_moment_muB": 0.22, "change_in_work_function_eV": -0.03}, "PBEsol": {"guest_Hirshfeld_moment_muB": 0.01}, "RPBE": {"guest_Hirshfeld_moment_muB": 0.14}}, "notes_on_the_results": {"doubts": ["In r²SCAN, PBEsol and RPBE, on the faces, the cell without the guest is magnetic, and the guest can change its moments.", "The clean Rh parts more easily within itself, so this isn't where the joint would break, and its own atoms may also gain by staying on the other face."]}}, "structure": {"about": "The lowest form at the interface, relaxed in r²SCAN, in Å, from the guest outwards. The interface is normal to z.", "cell": [[10.749, 0.0, 0.0], [-5.375, 9.309, 0.0], [-5.375, 3.103, 22.149]], "atoms": "Cu 0.00 0.00 0.00; Rh -1.34 0.78 -2.11; Rh 0.00 -1.56 -2.11; Rh 1.35 0.77 -2.11; Rh 1.26 -0.82 2.20; Rh 0.08 1.50 2.20; Rh -1.34 -0.67 2.21; Rh -1.37 -2.31 0.06; Rh -1.31 2.35 0.06; Rh 2.69 -0.04 0.05; Rh -2.73 0.02 0.06; Rh 1.38 2.36 0.06; Rh 1.35 -2.37 0.06; Rh -2.70 -1.54 -2.11; Rh 0.02 3.11 -2.11; Rh 2.68 -1.56 -2.11; Rh -0.09 -3.10 2.34; Rh 2.73 1.48 2.34; Rh -2.64 1.63 2.34; Rh -1.35 -0.77 -4.28; Rh 0.01 1.56 -4.28; Rh 1.35 -0.78 -4.28; Rh -1.34 -3.87 -2.11; Rh -2.68 3.10 -2.11; Rh 4.03 0.78 -2.11; Rh -4.04 0.79 -2.11; Rh 1.34 -3.89 -2.11; Rh 2.70 3.11 -2.11; Rh -4.02 2.34 0.09; Rh -4.05 -2.31 0.10; Rh 0.03 4.66 0.10; Rh 4.03 -2.35 0.10; Rh -2.71 -3.00 2.38; Rh 3.95 -0.84 2.38; Rh -1.24 3.85 2.38; Ti -0.54 1.72 4.39; Ti -1.21 -1.34 4.39; Ti 1.77 -0.39 4.38; Rh -4.08 -0.70 2.40; Rh 2.64 -3.18 2.40; Rh 1.44 3.88 2.39; Rh -2.68 1.57 -4.29; Rh -0.01 -3.11 -4.29; Rh 2.70 1.54 -4.29; Rh -2.68 -4.63 0.10; Rh -2.66 4.64 0.10; Rh 5.35 -0.01 0.10; Ti -3.31 0.85 4.44; Ti 2.41 2.44 4.44; Ti 0.92 -3.31 4.44; Rh -4.03 -0.77 -4.29; Rh 1.35 3.88 -4.29; Rh 2.69 -3.10 -4.29; Rh -2.70 -3.11 -4.29; Rh -1.34 3.89 -4.29; Rh 4.05 -0.78 -4.29; Rh 5.37 -1.55 -2.10; Rh 4.04 -3.89 -2.10; Rh -5.36 1.58 2.38; Rh -4.06 3.87 2.38; Ti -4.10 -2.00 4.45; Ti 0.34 4.55 4.45; Ti 3.78 -2.57 4.45; Ti -2.54 3.87 4.41; Rh 0.00 0.00 -6.43; Rh -5.37 3.10 -2.11; Ti 0.01 0.00 6.64; Rh 5.38 -3.10 2.41; Rh -2.68 0.04 -6.47; Rh 1.31 -2.34 -6.47; Rh 1.37 2.30 -6.47; Rh -1.38 -2.34 -6.46; Rh -1.34 2.37 -6.46; Rh 2.72 -0.03 -6.46; Rh -5.36 1.55 -4.30; Rh -4.03 3.89 -4.30; Rh -6.71 2.31 0.09; Rh -5.39 4.66 0.09; Ti -2.85 -0.73 6.69; Ti 0.81 2.84 6.69; Ti 2.06 -2.12 6.69; Ti -2.09 2.18 6.71; Ti -0.84 -2.91 6.71; Ti 2.95 0.71 6.71; Ti -6.12 0.26 4.41; Rh 5.38 -3.10 -4.29; Ti -5.37 3.10 4.49; Rh -4.02 2.35 -6.49; Rh -0.02 -4.66 -6.49; Rh 4.05 2.31 -6.49; Rh 4.03 -2.34 -6.49; Rh 6.72 -3.87 -2.10; Rh -6.69 3.85 2.38; Rh 2.67 -4.64 -6.50; Rh 5.40 0.01 -6.50; Ti -1.26 5.02 6.70; Ti -3.71 -3.61 6.70; Ti -4.93 1.43 6.74; Ti 4.99 -1.41 6.70; Rh -1.27 0.85 -8.66; Rh -0.10 -1.53 -8.66; Rh 1.38 0.67 -8.66; Rh -6.72 3.87 -4.30; Ti -4.14 4.32 6.74; Ti -0.44 1.67 9.00; Ti -1.22 -1.22 9.00; Ti 1.67 -0.46 9.00; Rh -2.74 -1.47 -8.74; Rh 0.10 3.11 -8.74; Rh 2.65 -1.64 -8.74; Rh 6.71 -2.31 -6.49; Rh 5.39 -4.65 -6.49; Ti -3.27 0.92 9.02; Ti 2.43 2.37 9.02; Ti 0.84 -3.29 9.02; Rh -3.95 0.85 -8.78; Rh 2.71 3.00 -8.78; Rh 1.25 -3.85 -8.78; Rh -2.64 3.18 -8.78; Rh -1.44 -3.88 -8.78; Rh 4.08 0.69 -8.78; Ti -7.45 5.16 4.41; Ti 0.39 4.51 9.05; Ti -4.10 -1.92 9.05; Ti 3.72 -2.60 9.05; Ti -2.51 3.82 9.05; Ti -7.04 3.56 6.74; Rh 5.36 -1.59 -8.79; Rh 4.07 -3.88 -8.79; Rh -5.37 3.10 -8.81; Ti -6.18 0.26 9.05; Ti -1.75 0.35 -10.82; Ti 1.19 1.34 -10.82; Ti 0.57 -1.70 -10.82; Ti -5.37 3.10 9.08; Ti 3.32 -0.84 -10.83; Rh 8.06 -4.68 -6.50; Rh 6.70 -3.85 -8.79; Ti 2.55 -3.87 -10.81; Ti -3.78 2.56 -10.84; Ti -0.32 -4.55 -10.84; Ti 4.11 1.99 -10.84; Ti 6.13 -0.27 -10.81; Ti 5.38 -3.10 -10.90; Ti -7.43 5.22 9.05; Ti 4.45 -6.01 -10.83; Ti 8.36 -2.45 -10.83; Ti 7.45 -5.17 -10.81"}, "notes_on_the_results": {"doubts": ["Some forms at the interface were set aside, since their host stayed below the clean cell's energy without the guest. So that cell isn't its own lowest form."]}, "run_times": ["relaxations with the learned potential PET-MAD, which propose the guest's sites, 3 runs (108 to 148 atoms): 114 to 223 s each on 16 vCPUs (AMD EPYC, Intel Xeon).", "r²SCAN relaxation, 16 runs (108 to 149 atoms): 100 to 1,473 s each on 8 vCPUs (AMD EPYC, AMD EPYC 9755, Intel Xeon).", "r²SCAN single point, with a search for lower electronic states, in the DFT code, 3 runs (108 to 148 atoms): 33 to 48 s each on one H200.", "PBEsol stresses of the perfect crystal, for its lattice, in the DFT code (1 atoms): 6 s on 16 vCPUs (AMD EPYC).", "PBEsol single point, with a search for lower electronic states, in the DFT code, 2 runs (108 atoms): 144 to 349 s each on 8 vCPUs (AMD EPYC).", "RPBE stresses of the perfect crystal, for its lattice, in the DFT code (1 atoms): 5 s on 16 vCPUs (AMD EPYC).", "RPBE single point, with a search for lower electronic states, in the DFT code, 2 runs (108 atoms): 247 to 345 s each on 8 vCPUs (AMD EPYC).", "r²SCAN single point, with a search for lower electronic states, in the DFT code, 8 runs (148 atoms): 1,095 to 4,035 s each on 16 vCPUs (AMD EPYC, AMD EPYC 9755, Intel Xeon, Intel Xeon 6975P-C).", "PBEsol single point, with a search for lower electronic states, in the DFT code, 2 runs (148 atoms): 1,217 to 2,052 s each on 16 vCPUs (Intel Xeon).", "RPBE single point, with a search for lower electronic states, in the DFT code, 2 runs (148 atoms): 854 to 1,195 s each on 16 vCPUs (AMD EPYC, Intel Xeon).", "r²SCAN relaxation (148 atoms): 29 s on one H200.", "r²SCAN relaxation, in which at least one calculation stopped for want of memory: 2,824 s on 16 vCPUs (AMD EPYC).", "r²SCAN relaxation, 4 runs (148 to 149 atoms): 40 to 75 s each on one H100.", "r²SCAN relaxation, 2 runs (148 to 149 atoms): 1,581 to 1,887 s each on 16 vCPUs (Intel Xeon).", "r²SCAN single point, with a search for lower electronic states, in the DFT code, 3 runs (148 to 149 atoms): 60 to 71 s each on one H100.", "PBEsol single point, with a search for lower electronic states, in the DFT code, 4 runs (148 to 149 atoms): 44 to 54 s each on one H100.", "RPBE single point, with a search for lower electronic states, in the DFT code, 4 runs (148 to 149 atoms): 34 to 37 s each on one H100."]}